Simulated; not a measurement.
{"formula": "Rb2HoYO4", "space_group": "P-3m1", "property": "refractive index and optical absorption", "method": {"name": "r²SCAN by independent particles, moved to HSE06's gap, without excitons, local fields, phonons or spin–orbit coupling", "program": "our DFT code", "known_error": "We have no test with 4f electrons held in the core, and in our tests on 54 other crystals with direct gaps over 1.2 eV, it missed the refractive index measured below the gap by 3% on average."}, "notes": ["The 4f electrons of Ho are held in the core, so every transition from or to them is missing, and the real crystal can absorb light below these onsets.", "The remaining notes are on the crystal's structure and ground state.", "Ho is calculated as trivalent, with its 4f electrons held in the core, so their moment and levels are left out. Its PAW file is pslibrary's, regenerated with an added f projector that was set by agreement with VASP.", "The gap in r²SCAN is usually too narrow, but the 4f levels that are left out, above all Pr's and Tb's, can really lie inside a wide gap, and make the real one narrower still."], "structure": {"cell": {"a": 3.466, "c": 12.998}, "sites": [["Rb", "2d", "1/3", "2/3", 0.2494], ["Ho", "1a", 0, 0, 0], ["Y", "1b", 0, 0, 0.5], ["O", "2d", "1/3", "2/3", 0.5884], ["O", "2d", "1/3", "2/3", 0.9128]], "relaxed_in": "r²SCAN", "starting_structure": "a calculated one from the Open Quantum Materials Database"}, "values": {"refractive_index_at_long_wavelengths": 1.84, "electronic_permittivity": 3.38, "refractive_index_at_589_nm": 1.87, "refractive_index_at_589_nm_by_polarisation": {"across c": 1.89, "along c": 1.83}, "birefringence_at_long_wavelengths": 0.057, "birefringence_at_589_nm": 0.06, "abbe_number": 40, "onset_of_direct_absorption_at_1_per_μm_eV": 5.37, "onset_above_band_gap_eV": 0.04, "onset_of_direct_absorption_at_10_per_μm_eV": 5.59, "direct_absorption_at_589_nm_per_μm": 0, "efficiency_of_an_ideal_solar_cell_0.5_μm_thick_by_direct_absorption_percent": 0.0}, "ground_state": {"method": "r²SCAN", "program": "our DFT code", "energy_above_hull_meV_per_atom": 1, "magnetic_order_without_4f_moments": "none"}, "notes_on_the_results": {"notes": ["Every transition is moved up by 0.84 eV, which makes the least direct gap 5.36 eV, as in HSE06. The band gap in HSE06 is 5.33 eV, and without phonons nothing is absorbed between the two.", "The transition across r²SCAN's least direct gap, at Γ, is allowed: its Kane energy 2|p|²/m is 1.86 eV, as a mean over polarisations (2.8 across c and 0.00 along c). That is summed over the 2 transitions within about 0.03 eV of the lowest. Another strong transition lies only 0.07 eV higher, and isn't counted.", "Up to 12 eV, the mean ε₂, smoothed by 0.1 eV, has peaks of 2.2 at 6.5 eV, 3.1 at 7.7 eV and 4.2 at 9.9 eV.", "The onsets share the error of HSE06's gap. In our tests on crystals other than halides to which it gave 4 to 6 eV, HSE06 missed 14 measured band gaps by 0.4 eV on average, nearly always too narrow, and 28 edges of absorption by as much, either way."]}, "run_times": {"this_property": ["Our DFT code, HSE06 single point with band energies (8 atoms, 54 k-points, bands at 3 k-points): 24 s on 16 vCPUs (Intel Xeon).", "Our DFT code, r²SCAN single point with independent-particle optics (8 atoms, 144 k-points, 70 bands, k·p interpolation between the k-points): 29 s on 4 vCPUs (Intel Xeon).", "Our DFT code, r²SCAN single point with independent-particle optics (8 atoms, 144 k-points, 1 k-point for the optics, 28 empty bands): 12 s on 4 vCPUs (Intel Xeon).", "Together these used 9.1 vCPU-minutes."]}}